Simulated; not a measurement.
{"formula": "CsAcZnSe3", "space_group": "Cmcm", "property": "relaxed structure and formation energy", "method": {"name": "r²SCAN+rVV10", "program": "dft", "known_error": "On compounds with a large volume per atom in our tests, it missed measured formation enthalpies by 0.06 eV per atom and volumes by 1.7% on average."}, "notes": ["A learned potential took the relaxation's first steps, and DFT finished it. No distortion of lower symmetry was looked for, except any that an order of spins or orbitals brings, so the crystal may be unstable against one.", "The values with spin–orbit coupling rest on a further run, with no atom moved. All the others leave it out.", "The hull is built from a list of measured and predicted phases of these elements, in the same method. Most of those were relaxed by a learned potential and then loosely by DFT, which in a few left the potential's cell as it was.", "A label such as Se1 counts that element's sites, in the structure's order.", "The formation energy is relative to bcc Cs, hcp Zn, fcc Ac and trigonal Se.", "Our list of phases has no other structure of this formula, so none was compared.", "Actinium has no stable isotope, so this crystal is radioactive.", "The gap in r²SCAN+rVV10 is typically 20 to 30% too narrow, by our tests.", "With spin–orbit coupling a gap in r²SCAN+rVV10 is usually too narrow, so it needn't be nearer the real one than the gap without."], "structure": {"cell": {"a": 4.421, "b": 15.554, "c": 11.828}, "sites": [["Cs", "4c", 0, 0.2611, 0.25], ["Zn", "4c", 0, 0.5443, 0.25], ["Ac", "4a", 0, 0, 0], ["Se", "4c", 0, 0.948, 0.25], ["Se", "8f", 0, 0.3735, 0.5753]], "relaxed_in": "r²SCAN+rVV10", "before_relaxation": {"source": "a guess, made by putting other elements into another crystal's structure, and relaxing or resizing it with learned potentials", "space_group": "Cmcm", "cell": {"a": 4.355, "b": 15.959, "c": 11.921}, "sites": [["Cs", "4c", 0, 0.2616, 0.25], ["Zn", "4c", 0, 0.5435, 0.25], ["Ac", "4a", 0, 0, 0], ["Se", "4c", 0, 0.9489, 0.25], ["Se", "8f", 0, 0.3731, 0.5783]]}}, "values": {"formation_energy_eV_per_atom": -1.662, "energy_above_hull_meV_per_atom": 22, "cohesive_energy_eV_per_atom": 4.06, "band_gap_eV": 2.46, "gap_is_direct": true, "least_direct_gap_eV": 2.46, "density_g_per_cm3": 5.41, "volume_Å3_per_atom": 33.89, "magnetic_order": "none", "formation_energy_with_spin_orbit_eV_per_atom": -1.66, "band_gap_with_spin_orbit_eV": 2.34, "least_direct_gap_with_spin_orbit_eV": 2.34, "dimensions_of_bonding": 3, "is_polar": false, "nearest_neighbours_Å": {"Zn–Se": 2.43, "Ac–Se": 3.07, "Cs–Se": 3.65}, "neighbours": {"Cs": "8 Se (2 at 3.65, 4 at 3.68 and 2 at 4.23 Å) and 2 Zn at 4.03 Å [1 more Se at 4.87 Å]", "Zn": "4 Se (2 at 2.43 and 2 at 2.67 Å) [ZnSe₄ tetrahedron, angles 107 to 117°]", "Ac": "6 Se (2 at 3.07 and 4 at 3.09 Å) [AcSe₆ octahedron, angles 84 to 96°]", "Se1": "2 Zn at 2.67 Å (112° apart), 2 Ac at 3.07 Å and 2 Cs at 3.65 Å", "Se2": "1 Zn at 2.43 Å, 2 Ac at 3.09 Å and 3 Cs (2 at 3.68 and 1 at 4.23 Å)"}, "shortest_distances_of_other_pairs_Å": {"Zn–Ac": 3.76}, "lowest_mixture_of_other_formulas": [{"formula": "Cs2Zn3Se4", "space_group": "Ibam", "share_of_atoms": 0.5, "formation_energy_eV_per_atom": -1.108, "structure_is_by_analogy": true}, {"formula": "Ac2Se3", "space_group": "Pnma", "share_of_atoms": 0.278, "formation_energy_eV_per_atom": -2.384, "structure_is_by_analogy": true}, {"formula": "CsAcSe2", "space_group": "R-3m", "share_of_atoms": 0.222, "formation_energy_eV_per_atom": -2.103, "structure_is_from": "Alexandria"}], "energy_above_that_mixture_meV_per_atom": 22}, "notes_on_the_results": {"notes": ["Through its 4 Se, Zn shares edges with 4 Ac, and corners with 2 Zn (Zn–Se–Zn 112°). Through its 6 Se, Ac shares edges with 4 Zn and 2 Ac, and corners with 2 Ac (Ac–Se–Ac 149°). That count leaves out Cs.", "The relaxed crystal is itself among the listed phases, one built by analogy with a form of CsSmZnSe₃.", "No moments survive from a start with parallel spins.", "The band gap is direct, at Γ."]}, "run_times": {"relaxation_and_ground_state": ["The learned potential PET-MAD, first guess at the structure, which DFT may not use (12 atoms): 21 s on 4 vCPUs (AMD EPYC).", "r²SCAN+rVV10 single point, 3 runs (12 atoms): from 60 s (20 k-points) to 2.2 min (24 k-points, spin-polarised) on 4 vCPUs (Intel Xeon), summing to 4.8 min.", "r²SCAN+rVV10 relaxation (12 atoms, 24 k-points, 7 steps): 6.5 min on 4 vCPUs (Intel Xeon).", "r²SCAN+rVV10 single point with band energies (12 atoms, 24 k-points, bands at 49 k-points): 36 s on 16 vCPUs (Intel Xeon).", "r²SCAN+rVV10 single point with band energies (12 atoms, 24 k-points, bands at 10 k-points): 72 s on 4 vCPUs (Intel Xeon).", "r²SCAN+rVV10+SOC single point with band energies, 2 runs (12 atoms, 20 k-points): 93 s (bands at 8 k-points) and 6.4 min (with a search for the band edges over many further k-points) on 16 vCPUs.", "Together these used 3.1 vCPU-hours."]}}